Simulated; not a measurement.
{"formula": "Tl4TeBr2", "space_group": "I-42d", "property": "spin–orbit splittings at the band edges", "method": {"name": "r²SCAN with spin–orbit coupling", "program": "dft", "known_error": "In our tests on 11 semiconductors with no atom heavier than tellurium, r²SCAN's split-off energies were typically 5% under the measured ones (in Carrier and Wei, arXiv:cond-mat/0403409), while its gaps are usually too narrow, and its spin splittings have had only one test against measurement (Sakano et al., arXiv:1205.3005)."}, "notes": ["The bands, and so the gap, were made self-consistent with spin–orbit coupling, with no atom moved.", "Coordinates of k are in the reciprocal axes of the conventional cell.", "The remaining notes are on the crystal's structure and ground state.", "Without spin–orbit coupling, the gap in r²SCAN+rVV10 of a halide of Tl or Pb is typically about 10% too narrow.", "With spin–orbit coupling a gap in r²SCAN+rVV10 is usually too narrow, so it needn't be nearer the real one than the gap without."], "structure": {"cell": {"a": 9.708, "c": 10.026}, "sites": [["Tl", "16e", 0.0736, 0.1732, 0.2999], ["Te", "4a", 0, 0, 0], ["Br", "8d", 0.3581, 0.25, 0.125]], "relaxed_in": "r²SCAN+rVV10", "starting_structure": "a calculated one from the Alexandria database"}, "values": {"r²SCAN_gap_without_the_coupling_eV": 1.35, "r²SCAN_gap_with_the_coupling_eV": 1.05, "valence_top_at": "near k = (0, 0, 0.21)", "conduction_bottom_at": "near k = (0.4, 0, 0)", "valence_spin_splitting_meV": 0, "conduction_spin_splitting_meV": 9}, "ground_state": {"method": "r²SCAN+rVV10", "program": "dft", "energy_above_hull_meV_per_atom": 27, "magnetic_order": "none"}, "notes_on_the_results": {"notes": ["Without the coupling, neither edge is a threefold level that lies clear of the other bands, so no split-off energy is given.", "Spins at the valence edge: the band's two branches lie within 1 meV of each other. The edge lies 0.131 Å⁻¹ from Γ, where time reversal makes them meet, and 23 meV higher than the band there. That is more than the splitting, so the edge has been moved by something else, and no linear coefficient describes it. Close to Γ the band's branches part by 2αk, with α of 0.29 eV Å across [0 0 1] and next to nothing along it, which doesn't count as the edge's.", "Spins at the conduction edge: the band's two branches lie 9.1 meV apart. The edge is a valley away from the k-points at which time reversal makes them meet, so it has no linear coefficient. Of such points the band comes nearest to the edge at Γ, 299 meV higher, near which its branches part by 2αk, with α of 1.25 eV Å across [0 0 1] and next to nothing along it."]}, "run_times": {"this_property": ["r²SCAN single point, 2 runs (14 atoms): 13 s (3×3×3 k-mesh) and 27 s (5×5×5 k-mesh) on 4 vCPUs (Intel Xeon).", "r²SCAN single point with band energies (14 atoms, 3×3×3 k-mesh, bands at 37 k-points): 17 s on 16 vCPUs (Intel Xeon).", "r²SCAN single point with band energies, 3 runs (14 atoms, 3×3×3 k-mesh): from 16 s (bands at 4 k-points) to 44 s (bands at 30 k-points) on 4 vCPUs (Intel Xeon), summing to 79 s.", "r²SCAN+SOC single point with band energies (14 atoms, 3×3×3 k-mesh, with a search for the band edges over many further k-points): 98 s on 16 vCPUs (Intel Xeon).", "Together these used 39 vCPU-minutes."]}}